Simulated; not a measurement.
{"formula": "PuSbOSe2", "space_group": "P4/nmm", "property": "orbital make-up of the electronic states", "method": {"name": "r²SCAN+rVV10, with Löwdin's projections of the states", "program": "our DFT code", "known_error": "In our tests on 61 crystals, our DFT code and VASP agreed within 0.05 eV on a centre and 1 point on a share nine times in ten, but another choice of orbitals often changes a share by 10 to 60% of itself, and typically moves a centre by 0.1 eV, or by 0.3 for an early metal's d and 0.7 for a metal's p."}, "notes": ["Our DFT code projects the states on free atoms' orbitals, made orthogonal by Löwdin's method, and our own script averages over energy, so counts and shares are approximate.", "A shell's centre is the mean energy of the middle 80% of its filled states, over all its element's atoms, and its marks are the means around their 10% and 90% points. Its count includes its share of the bonds, so a formally empty shell has one too.", "What a shell has below the lowest energy that is counted, as in the 2s bands of N, O and F, is left out, so its count can be short.", "Energies are from the Fermi level, and states are counted down to −12 eV, or −17 for Sb 5s. A shell may have gaps between its marks, so its centre is a mean and needn't be a level. Weight in a distant band can pull a mark far out, and the centre too.", "In reality the 5f states of Pu are much changed by spin–orbit coupling and by correlation, which are left out, so their figures are only a rough guide.", "Densities of states are of both spins, and are converged to about 5%, except beside narrow peaks and in dips. Those at the Fermi level are averaged over about 0.1 eV, so beside a steep edge they take in its tail.", "The rest of the states lies in shells that aren't named, such as most elements' outer s, or in no orbital, as between the atoms. Most metals' empty p shells aren't projected on, so their neighbours' counts and shares take in part of that weight.", "The d shell of Pu is wide enough to take in part of the neighbours' states, so its weight in the filled states and at the Fermi level can be too high.", "These states are calculated without spin–orbit coupling, which would split Sb 5p and Se 4p.", "The remaining notes are on the crystal's structure and ground state.", "A partly filled 5f shell has several states in r²SCAN, and a calculation can end in one that is up to 0.1 eV per atom above the lowest, with another gap and another ranking of the magnetic orders.", "r²SCAN puts the filled 5f levels of plutonium too high and the empty ones too low, which can close a gap, and then makes its magnetic order unreliable.", "r²SCAN+rVV10 can give a metal moments that are too large, or that the real one lacks, and can choose the wrong order."], "caution": "The crystal's structure or ground state is in some doubt; see the notes after the results.", "values": {"filled_shells": {"Pu 6d": {"electrons_per_atom": 1.4, "centre_eV": -4.59, "lower_mark_eV": -6.0, "upper_mark_eV": -2.1}, "Pu 5f": {"electrons_per_atom": 5.1, "centre_eV": -1.39, "lower_mark_eV": -3.4, "upper_mark_eV": -0.3}, "Sb 5s": {"electrons_per_atom": 1.9, "centre_eV": -9.22, "lower_mark_eV": -13.7, "upper_mark_eV": -2.4}, "Sb 5p": {"electrons_per_atom": 2.3, "centre_eV": -4.13, "lower_mark_eV": -6.1, "upper_mark_eV": -1.0}, "O 2p": {"electrons_per_atom": 4.7, "centre_eV": -4.79, "lower_mark_eV": -5.8, "upper_mark_eV": -3.0}, "Se 4p": {"electrons_per_atom": 4.4, "centre_eV": -3.38, "lower_mark_eV": -6.4, "upper_mark_eV": -1.7}}, "states_at_the_fermi_level_per_eV_per_atom": 0.6, "mean_states_per_eV_per_atom_in_ranges_from_the_fermi_level": {"−1.5 to 0 eV": 0.58, "−0.3 to 0 eV": 0.59, "0 to 0.3 eV": 0.56, "0 to 1.5 eV": 0.46}, "shares_at_the_fermi_level_percent": {"Pu 5f": 62, "Sb 5p": 21, "Se 4p": 7, "O 2p": 2, "Pu 6d": 2, "Sb 5s": 1, "the rest": 5}, "states_at_the_fermi_level_per_eV_per_atom_of_its_element": {"Pu 6d": 0.054, "Pu 5f": 1.86, "Sb 5s": 0.016, "Sb 5p": 0.64, "O 2p": 0.068, "Se 4p": 0.1}}, "structure": {"origin_choice": 2, "cell": {"a": 4.009, "c": 13.883}, "sites": [["Pu", "2c", 0.25, 0.25, 0.0876], ["Sb", "2c", 0.25, 0.25, 0.6253], ["O", "2a", 0.75, 0.25, 0], ["Se", "2c", 0.25, 0.25, 0.3854], ["Se", "2c", 0.25, 0.25, 0.8129]], "relaxed_in": "r²SCAN+rVV10", "starting_structure": "a calculated one from the Alexandria database"}, "ground_state": {"method": "r²SCAN+rVV10", "program": "our DFT code", "energy_above_hull_meV_per_atom": 6, "magnetic_order": "ferromagnetic", "kind_of_order_is_decided_in_this_method": false}, "notes_on_the_results": {"notes": ["Within 1.5 eV of the Fermi level the density of states, per eV and atom and averaged over about 0.1 eV, is highest (1.06) at −1.25 eV. Within 1.5 eV of the Fermi level it is lowest (0.014) at −0.50 eV.", "The remaining notes are on the crystal's structure and ground state.", "The ground state's moments on plutonium are the spins alone, without the orbital moments that spin–orbit coupling brings. The real moments on plutonium, and their order, may be quite different, or they may vanish.", "The magnetic order is undecided, since an order that lay near or below parallel spins in rougher runs has no final run on this structure."]}, "run_times": {"this_property": ["Our DFT code, r²SCAN+rVV10 single point with density of states, 2 runs (40 atoms, 360-point k-mesh for the density of states, spin-polarised): 8.8 min (72 k-points) and 23 min (200 k-points) on 16 vCPUs (AMD EPYC)."]}}